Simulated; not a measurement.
{"formula": "Ti10CSb6", "space_group": "P-31m", "property": "electric field gradients and quadrupole couplings", "method": {"name": "r²SCAN", "program": "dft", "known_error": "In our tests on 74 crystals, 83 quadrupole couplings of various elements lay typically 10% from the measured ones, and within 25% four times in five, though small ones can be far off."}, "notes": ["The gradients are for atoms at rest. Vzz is the tensor's principal value of largest size. A coupling is the size of eQVzz/h, for the isotope's tabulated quadrupole moment Q (Stone, IAEA, INDC(NDS)-0833, 2021). A site's number counts its element's sites in the structure's order.", "Spin–orbit coupling is left out, which can move the gradients at and beside Sb. In our tests it moved some heavy elements' by next to nothing, and Bi's in Bi₂Se₃ by over half."], "caution": "Some of these results are doubtful; see the notes after them.", "structure": {"cell": {"a": 7.985, "c": 5.425}, "sites": [["Ti", "2c", "1/3", "2/3", 0], ["Ti", "2d", "1/3", "2/3", 0.5], ["Ti", "6k", 0.223, 0, 0.232], ["C", "1a", 0, 0, 0], ["Sb", "6k", 0.396, 0, 0.744]], "relaxed_in": "r²SCAN", "starting_structure": "a guess, made by putting other elements into another crystal's structure, and relaxing or resizing it with learned potentials"}, "values": {"sites": {"Ti1": {"Vzz_1e21_V_per_m2": -3.53, "asymmetry": 0.0, "isotope": "49Ti", "quadrupole_coupling_size_MHz": 21.1, "highest_NQR_line_MHz": 4.52}, "Ti2": {"Vzz_1e21_V_per_m2": -3.45, "asymmetry": 0.0, "isotope": "49Ti", "quadrupole_coupling_size_MHz": 20.6, "highest_NQR_line_MHz": 4.41}, "Ti3": {"Vzz_1e21_V_per_m2": -2.34, "asymmetry": 0.61, "isotope": "49Ti", "quadrupole_coupling_size_MHz": 14.0, "highest_NQR_line_MHz": 2.88}, "C": {"Vzz_1e21_V_per_m2": -0.21, "asymmetry": 0.0}, "Sb": {"Vzz_1e21_V_per_m2": -15.8, "asymmetry": 0.81, "Vzz_axis": "at right angles to c", "isotope": "121Sb", "quadrupole_coupling_size_MHz": 208, "highest_NQR_line_MHz": 56.8}}}, "ground_state": {"method": "r²SCAN", "program": "dft", "energy_above_hull_meV_per_atom": 0, "magnetic_order": "none"}, "notes_on_the_results": {"notes": ["By Löwdin's projections, Sb's p orbital along the axis of Vzz holds 1.34 electrons, and the two across it 1.23 each on average. These counts move charge from anions to cations, so they compare only between sites with like neighbours, and to about 0.03 electron. In our tests an imbalance of under 0.2 electron followed the gradient poorly.", "At Ti1, Ti2, Ti3 and C, a coarser mesh of k-points may change the gradient by up to a quarter, or by 0.04 × 10²¹ V/m² where it is small.", "Where the asymmetry is near 1, Vzz's sign and axis say little."]}, "run_times": {"this_property": ["r²SCAN single point with electric field gradients, 2 runs (17 atoms): 12 s (324 k-points) and 24 s (768 k-points) on 16 vCPUs (AMD EPYC).", "r²SCAN single point (17 atoms, 324 k-points): 19 s on 16 vCPUs (AMD EPYC).", "Together these used 15 vCPU-minutes."]}}